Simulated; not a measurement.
{"property": "cleavage", "host": "NbP", "host_structure": "NbAs-type", "plane": "(0 0 1)", "series": ["The cleavage of NbAs-type NbP", "The cleavage of NbAs-type crystals on (0 0 1)"], "definition": "The work of separation is the energy to part the crystal at a cut, per unit area, and so is the sum of the two new faces' energies. The rigid one moves the two sides apart with no atom relaxed, and the traction is its slope with the opening. The cut is the one with the lowest relaxed work that was found in the plane's own cell, and the lowest work also counts any wider cell that was searched. Griffith's toughness is the stress intensity at which a sharp mode-I crack on this plane releases the lowest work, by anisotropic elasticity in plane strain. It is given as a range over the directions of the crack's front. It leaves out lattice trapping and plastic flow, so a ductile metal's real toughness is far higher. The z axis is the plane's normal, so a slab's upper face is (0 0 1).", "method": "r²SCAN in VASP 6.6.1 (a patched build), on 12 atoms that are 17.2 Å thick, in a cell of 3.34 × 3.34 Å, with about 12.5 Å of vacuum once they're apart. The learned potential PET-MAD ranked 3 cuts of the plane's own cell, and searched the lowest for other forms, in 62 relaxations from shakes and bursts of heat. It searched 3 doubled cells and the 2×2 one likewise, for reconstructions and stepped cuts, in 773 more. r²SCAN then relaxed the starts that are listed, and every value and structure here is DFT's. No atom was added or removed, and a reconstruction of a longer period would be missed. Proposed forms in which a layer peels off were left out, since in a metastable crystal they begin another phase. So were clean faces on which the search's heat or hard shakes had put an atom on another element's site, or sunk one metal below another, which takes diffusion. The slab's middle, with 4 of its atoms, was held as in the crystal. The rest was relaxed on 72 k-points, and the energy is on 196 k-points, with Methfessel–Paxton smearing of 0.2 eV and, where its faces differ, a dipole correction. A relaxation had that only if the slab has a gap and its two vacuum levels differ by over 1 eV. The closed cell has the same points in the plane, and its cut was opened by lengthening its third vector, with fewer points along that as it opens, which can move the curve's tail by up to 3% of the work. All values are from plane waves to 600 eV and the PAW datasets Nb_sv_GW and P_h. Stresses were corrected for the basis's Pulay stress. Moments, parallel on each face, were tried on any d elements among the atoms that lose bonds. A magnetic state is given if it's over 4 meV lower, so where moments are just setting in, a traction can be too high by a few per cent of the peak. PBEsol, RPBE and r²SCAN+rVV10 repeated the key energies, and the traction at r²SCAN's peak, as single points on its structures, strained to their own lattices, but for r²SCAN+rVV10, which is on r²SCAN's. The other functionals had the starting moments of r²SCAN's magnetic states, and tried no others. Bader's charges are from critic2. Neighbours are listed out to 3.10 Å, or to 1.22 times the nearest one's distance if that is more, and gaps are those on the k-mesh. There is no spin–orbit coupling, zero-point motion or temperature.", "known_errors": "The main method missed its check against published measurements, most of them taken from abstracts or at second hand: Griffith's toughness was off by 64% (1.3 MPa√m) at the median of 12 measured planes of metallic crystals, and too low in 9, as plastic flow adds to the real one, and the order was right in 60% of the pairs whose measurements differ by over 30%. The plane of lowest toughness was one that is seen to cleave most readily in 36 of 47 crystals. In a sample of planes, a finer k-mesh or a thicker slab moved the work by under 1%, but by 3% where a face reconstructs deeply. Single points in a second code, our DFT code, on the same structures gave most works within 2%, and all within about 4%. With dispersion a slab still attracts its images: twice the vacuum raised such functionals' works by up to 0.013 J/m², which is 3% of a layered crystal's. A harder search of the wider cells was then added wherever a wider form competes, except in metallic elements, but such a plane may have a still lower one. The traction is that of the cut of the lowest rigid work, and on the learned potential another cut's peak is over 10% lower in 4% of planes.", "doubts": ["Some of these results are doubtful; see the notes after them."], "rigid_work_of_separation_J_per_m2": {"r2SCAN": 4.81, "PBEsol": 5.14, "RPBE": 4.23, "r2SCAN+rVV10": 5.34}, "relaxed_work_of_separation_J_per_m2": {"r2SCAN": 3.31, "PBEsol": 3.63, "RPBE": 2.77, "r2SCAN+rVV10": 3.82}, "agreement_on_the_lowest_work": "The methods span 1.05 J/m², or 31% of their mean size.", "peak_traction_GPa": {"r2SCAN": 33.1, "PBEsol": 34.9, "RPBE": 30.0, "r2SCAN+rVV10": 34.4}, "agreement_on_the_traction": "The methods span 4.9 GPa, or 15% of their mean size.", "opening_at_the_peak_r2SCAN_ang": 0.6, "Griffith_toughness_r2SCAN_MPa_sqrt_m": [0.93, 0.95], "stiffness_along_the_normal_r2SCAN_GPa": 281, "cut": {"bonds_broken_in_the_cell": "2 Nb–P of 2.54 Å", "outermost_atoms": "1 Nb on the upper face and 1 P on the lower", "gap_between_its_atomic_planes_ang": 1.91, "bonds_broken_per_nm2": 17.9, "rigid_work_per_broken_bond_r2SCAN_eV": 1.67}, "perfect_crystal_r2SCAN": {"space_group": "I4_1md (109)", "conventional_cell_to_which_the_indices_refer": {"a_ang": 3.34, "c_ang": 11.449}, "atoms": [{"element": "P", "neighbours_ang": "6 Nb at 2.543", "bader_charge_e": -1.2}, {"element": "Nb", "neighbours_ang": "6 P at 2.543", "bader_charge_e": 1.2}]}, "rigid_opening_r2SCAN": {"columns": ["opening_ang", "energy_J_per_m2", "traction_GPa", "largest_moment_muB"], "rows": ["0 | 0.0 | -0.08 | –", "0.15 | 0.138 | 17.2 | –", "0.3 | 0.482 | 27.5 | –", "0.45 | 0.937 | 32.1 | –", "0.6 | 1.431 | 33.1 | –", "0.8 | 2.08 | 31.2 | –", "1.05 | 2.805 | 26.2 | –", "1.4 | 3.535 | 16.9 | 0.5", "1.9 | 4.164 | 8.87 | 0.69", "2.6 | 4.544 | 3.04 | 0.83", "3.6 | 4.711 | 0.75 | 0.85", "apart | 4.81 | – | 0.83"]}, "starts_on_the_coarser_mesh_r2SCAN": [{"start": "the rigid cut", "work_J_per_m2": 4.79}, {"start": "the potential's lowest", "work_J_per_m2": 3.31, "ended": "as the one given"}, {"start": "a shake of the best", "work_J_per_m2": 3.31}], "relaxed_slab_r2SCAN": {"work_function_eV": {"upper_face": 4.53, "lower_face": 5.54}, "outermost_atoms_of_the_upper_face": [{"element": "P", "depth_ang": 0.0, "moved_outwards_ang": 0.72, "moved_sideways_ang": 1.67, "neighbours_ang": "4 Nb at 2.517, 1 Nb at 2.709", "bader_charge_e": -1.12}, {"element": "Nb", "depth_ang": 0.87, "moved_outwards_ang": -1.1, "moved_sideways_ang": 1.67, "neighbours_ang": "4 P at 2.517, 1 P at 2.732, 4 Nb at 2.994", "bader_charge_e": 1.1}], "outermost_atoms_of_the_lower_face": [{"element": "P", "depth_ang": 0.0, "moved_outwards_ang": -0.02, "moved_sideways_ang": 0.0, "neighbours_ang": "4 Nb at 2.533", "bader_charge_e": -0.96}, {"element": "Nb", "depth_ang": 0.92, "moved_outwards_ang": 0.02, "moved_sideways_ang": 0.0, "neighbours_ang": "4 P at 2.533, 2 P at 2.547", "bader_charge_e": 1.35}], "structure": {"cell_ang": [[3.34, 0.0, 0.0], [0.0, 3.34, 0.0], [0.0, 0.0, 27.8]], "atoms_ang": ["P 1.671 0.000 6.265", "Nb 0.001 -1.670 7.181", "P 1.671 -1.670 9.104", "Nb 3.341 -3.340 10.063", "P 3.341 -1.670 11.975", "Nb 1.671 -3.340 12.924", "P 3.341 -3.340 14.837", "Nb 5.011 -5.010 15.786", "P 5.011 -3.340 17.682", "Nb 3.341 -5.010 18.574", "P 6.681 -5.010 21.283", "Nb 8.351 -6.680 20.414"]}}, "notes_on_the_results": {"doubts": ["From either of two starts, a single point for PBEsol's value kept under half the moments of the state that it repeats, so it may be another magnetic state's.", "r²SCAN gave the host's atoms at the faces moments of up to 0.83 μB, though the crystal isn't a magnet. It tends to overstate metals' magnetism.", "Even in the plane's own cell, the clean faces are a reconstruction that the search found, and which may need heat to form. Relaxed as they were cut, their work without spin is 1.48 J/m², or 45%, higher."]}, "run_times": ["r²SCAN relaxation of the crystal, in VASP (4 atoms): 1,287 s on 16 vCPUs (AMD EPYC).", "a search of cuts and their faces on the learned potential PET-MAD (12 atoms): 118 s on 16 vCPUs (AMD EPYC).", "r²SCAN relaxation of a slab, in VASP, 2 runs (12 atoms): 466 to 737 s each on 16 vCPUs (AMD EPYC).", "r²SCAN trial of moments, in VASP (12 atoms): 787 s on 16 vCPUs (AMD EPYC).", "r²SCAN relaxation of a slab, from a shake, in VASP (12 atoms): 797 s on 16 vCPUs (AMD EPYC).", "r²SCAN single point of the closed cell, in VASP (12 atoms): 298 s on 16 vCPUs (AMD EPYC).", "r²SCAN single point of a slab, in VASP, 2 runs (12 atoms): 905 to 2,743 s each on 16 vCPUs (AMD EPYC).", "r²SCAN single point of a partly opened cut, in VASP, 10 runs (12 atoms): 410 to 1,874 s each on 16 vCPUs (AMD EPYC, Intel Xeon).", "PBEsol relaxation of the crystal, in VASP (4 atoms): 212 s on 16 vCPUs (AMD EPYC).", "PBEsol single point of the closed cell, in VASP (12 atoms): 269 s on 16 vCPUs (Intel Xeon).", "PBEsol single point of a slab, in VASP, 3 runs (12 atoms): 791 to 1,144 s each on 16 vCPUs (AMD EPYC, Intel Xeon).", "PBEsol single point of a partly opened cut, in VASP (12 atoms): 238 s on 16 vCPUs (AMD EPYC).", "RPBE relaxation of the crystal, in VASP (4 atoms): 180 s on 16 vCPUs (AMD EPYC).", "RPBE single point of the closed cell, in VASP (12 atoms): 190 s on 16 vCPUs (AMD EPYC).", "RPBE single point of a slab, in VASP, 3 runs (12 atoms): 288 to 1,056 s each on 16 vCPUs (AMD EPYC).", "RPBE single point of a partly opened cut, in VASP (12 atoms): 281 s on 16 vCPUs (AMD EPYC).", "r²SCAN+rVV10 single point of the closed cell, in VASP (12 atoms): 259 s on 16 vCPUs (AMD EPYC).", "r²SCAN+rVV10 single point of a slab, in VASP, 2 runs (12 atoms): 845 to 1,994 s each on 16 vCPUs (AMD EPYC).", "r²SCAN+rVV10 single point of a partly opened cut, in VASP (12 atoms): 409 s on 16 vCPUs (AMD EPYC).", "a search of faces in a wider cell on the learned potential PET-MAD, 4 runs (24 to 48 atoms): 323 to 1,167 s each on 16 vCPUs (AMD EPYC).", "r²SCAN phonons and stiffness of the unstrained crystal, in VASP (32 atoms): 7,506 s on 32 vCPUs (Intel Xeon)."]}